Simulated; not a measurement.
{"formula": "MgAu2ZnGa", "space_group": "P3m1", "property": "electric field gradients and quadrupole couplings", "method": {"name": "r²SCAN", "program": "dft", "known_error": "These runs use's own PAW data, which differ from the ground state's."}, "notes": ["The gradients are for atoms at rest. Vzz is the tensor's principal value of largest size. A coupling is the size of eQVzz/h, for the isotope's tabulated quadrupole moment Q (Stone, IAEA, INDC(NDS)-0833, 2021). A site's number counts its element's sites in the structure's order.", "Spin–orbit coupling is left out, which can move the gradients at and beside Au. In our tests it moved some heavy elements' by next to nothing, and Bi's in Bi₂Se₃ by over half."], "caution": "Some of these results are doubtful; see the notes after them.", "structure": {"cell": {"a": 4.493, "c": 5.201}, "sites": [["Mg", "1a", 0, 0, 0], ["Au", "1b", "1/3", "2/3", 0.1688], ["Au", "1c", "2/3", "1/3", 0.8339], ["Zn", "1b", "1/3", "2/3", 0.6564], ["Ga", "1c", "2/3", "1/3", 0.3504]], "relaxed_in": "r²SCAN", "starting_structure": "a calculated one from the Alexandria database"}, "values": {"sites": {"Mg": {"Vzz_1e21_V_per_m2": 2.8, "asymmetry": 0.0, "isotope": "25Mg", "quadrupole_coupling_size_MHz": 13.5, "highest_NQR_line_MHz": 4.05}, "Au1": {"Vzz_1e21_V_per_m2": -11.1, "asymmetry": 0.0, "Vzz_axis": "along c (towards a neighbouring Zn)", "isotope": "197Au", "quadrupole_coupling_size_MHz": 146, "highest_NQR_line_MHz": 73.2}, "Au2": {"Vzz_1e21_V_per_m2": -7.51, "asymmetry": 0.0, "Vzz_axis": "along c (towards a neighbouring Ga)", "isotope": "197Au", "quadrupole_coupling_size_MHz": 99.4, "highest_NQR_line_MHz": 49.7}, "Zn": {"Vzz_1e21_V_per_m2": -6.97, "asymmetry": 0.0, "isotope": "67Zn", "quadrupole_coupling_size_MHz": 20.6, "highest_NQR_line_MHz": 6.17}, "Ga": {"Vzz_1e21_V_per_m2": -8.14, "asymmetry": 0.0, "isotope": "69Ga", "quadrupole_coupling_size_MHz": 33.7, "highest_NQR_line_MHz": 16.8}}}, "ground_state": {"method": "r²SCAN", "program": "dft", "energy_above_hull_meV_per_atom": 7, "magnetic_order": "none"}, "notes_on_the_results": {"notes": ["By Löwdin's projections in the DFT code, Au1's d orbitals hold 9.71 electrons, and dxy + dx²−y² − (dxz + dyz)/2 − dz² is +0.01, with z along the axis of Vzz; Au2's d orbitals hold 9.72 electrons, and dxy + dx²−y² − (dxz + dyz)/2 − dz² is +0.09, with z along the axis of Vzz. These counts move charge from anions to cations, so they compare only between sites with like neighbours, and to about 0.03 electron. A positive imbalance makes Vzz more positive, but uneven p orbitals, which aren't counted, often outweigh it.", "The gradient at Au1 and Au2 is less sure than the known error says. Those of linear gold(I) were 11 to 38% too small, and those of square-planar gold(III) up to 1.9 mm/s off, most of all where the measured one is near zero.", "At Mg, Zn and Ga, a coarser mesh of k-points may change the gradient by up to a quarter, or by 0.04 × 10²¹ V/m² where it is small."]}, "run_times": {"this_property": ["r²SCAN single point with electric field gradients (5 atoms, 5,184 k-points): 73 s on 4 vCPUs (Intel Xeon).", "r²SCAN single point with electric field gradients on a coarser k-mesh as a check (5 atoms, 2,304 k-points): 63 s on 4 vCPUs (Intel Xeon).", "r²SCAN single point (5 atoms, 1,152 k-points): 23 s on 4 vCPUs (AMD EPYC).", "Together these used 11 vCPU-minutes."]}}